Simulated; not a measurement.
{"formula": "Ni12IrCu3", "space_group": "P4/mmm", "property": "magnetic ground state among collinear orders", "method": {"name": "r²SCAN", "program": "dft", "known_error": "On metals of V to Ni other than oxides and halides in our tests, it told rightly whether a magnet has a net moment or is an antiferromagnet in 82 of 96, made strong magnets' net moments 14% too large on average, and gave moments to 13 of 22 that have no magnetic order. Its competing phases and elements may have used any of our builds. Put on one zero, their energies agreed within 0.13 meV per atom in nine of ten, but about one magnetic run in fifty ended in another state."}, "notes": ["The moments are spins alone, and a site's is that within a sphere whose radius is about 0.4 of its atom's shortest bond.", "A label such as Ni1 counts that element's sites, in the structure's order.", "The values with spin–orbit coupling rest on a further run, with no atom moved and the spins started along c. All the others leave it out.", "Moments that are too large can reverse the polarisation's sign, as they do in iron.", "In our tests r²SCAN made most magnetic metals' net moments too large, a few by over half. A weak moment can be several times too large, and even a large one may not be real.", "The magnetic orders were compared without spin–orbit coupling, which is strong on Ir, and can change which is lowest."], "caution": "Some of these results are doubtful; see the notes after them.", "values": {"magnetic_order": "ferromagnetic", "kind_of_order_is_decided_in_this_method": true, "net_moment_μB_per_formula_unit": 8.51, "magnetisation_T": 0.57, "site_moments_μB": {"Ni1": 0.77, "Ni2": 0.54, "Ni3": 0.72, "Ni4": 0.78, "Ni5": 0.62, "Ir": 0.79, "Cu1": 0.05}, "spin_polarisation_at_fermi_level_percent": -68, "with_spin_orbit": {"sizes_of_spin_moments_μB": {"Ni": {"from": 0.57, "to": 0.77}, "Ir": 0.73}, "net_spin_moment_μB_per_formula_unit": 8.5}, "without_it_on_the_same_k_points": {"sizes_of_spin_moments_μB": {"Ni": {"from": 0.57, "to": 0.78}, "Ir": 0.77}, "net_spin_moment_μB_per_formula_unit": 8.64}, "list_of_orders": [{"order": "parallel spins", "energy_meV_per_magnetic_atom": 0}, {"order": "spins opposed in none of the Ni2–Ni5 pairs at 2.47 Å, all of the Ni3–Ni5 pairs at 2.48 Å and none of the Ni5–Ni5 pairs at 3.45 Å", "energy_meV_per_magnetic_atom": 21}, {"order": "spins opposed in half of the Ni3–Ni5 pairs at 2.48 Å and none of the Ni5–Ni5 pairs at 3.45 Å (0.3 to 0.6 μB on only 11/12 of the Ni and no moment on Ir)", "energy_meV_per_magnetic_atom": 54}]}, "structure": {"cell": {"a": 3.533, "c": 14.015}, "sites": [["Ni", "1a", 0, 0, 0], ["Ni", "1b", 0, 0, 0.5], ["Ni", "2g", 0, 0, 0.2532], ["Ni", "4i", 0, 0.5, 0.1293], ["Ni", "4i", 0, 0.5, 0.3769], ["Ir", "1c", 0.5, 0.5, 0], ["Cu", "1d", 0.5, 0.5, 0.5], ["Cu", "2h", 0.5, 0.5, 0.2545]], "relaxed_in": "r²SCAN", "starting_structure": "a calculated one from the Alexandria database"}, "ground_state": {"method": "r²SCAN", "program": "dft", "energy_above_hull_meV_per_atom": 42}, "notes_on_the_results": {"notes": ["By their coarse meshes of k-points, the list's energies can be several meV off.", "The polarisation is averaged over about 0.1 eV, and is negative since it favours the minority spin.", "This is the lowest state found from 42 collinear starts. The list's distances and energies, per Ni or Ir atom, are from rougher runs with fewer k-points, on the structure relaxed from parallel spins. With the two compared states relaxed and with the full k-points, the best other state lies 19.3 meV per Ni or Ir atom higher. The list leaves out further states, from +55 up."]}}